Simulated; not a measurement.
{"formula": "EuCoO3", "space_group": "Pnma", "property": "relaxed structure and formation energy", "method": {"name": "r²SCAN+U (U = 2.3 eV on Co)", "program": "dft", "known_error": "On oxides and halides with a U in our tests, it missed measured formation enthalpies by 0.03 eV per atom and volumes by 1% on average. Its competing phases and elements may have used any of our builds. Put on one zero, their energies agreed within 0.13 meV per atom in nine of ten, but about one magnetic run in fifty ended in another state."}, "notes": ["The hull is built from a list of measured and predicted phases of these elements, in the same method. Most of those were relaxed by a learned potential and then loosely by DFT, which in a few left the potential's cell as it was.", "The energies of the metals with a U, and of O₂, F₂ and Cl₂, each have a shift that is fitted to measured formation enthalpies.", "A label such as O1 counts that element's sites, in the structure's order.", "The formation energy is relative to distorted bcc Eu (antiferromagnetic in r²SCAN), Co's fitted energy and O₂'s fitted energy.", "The relaxed crystal is itself among the listed phases, one from the Materials Project.", "r²SCAN puts Eu's filled 4f levels too high, which narrows the gap of a compound of divalent Eu or closes it, and its volume can be 5% too small. It also binds trivalent Eu too weakly, by about 0.6 eV for each Eu atom beyond its usual error, in our test against measurement.", "Beside the open 4f shell of trivalent Ce, Eu or Yb, the gap in r²SCAN+U usually opens at the 4f levels, and was 4 to 8 times too narrow in our tests on five oxides.", "r²SCAN+U can choose the wrong magnetic order, or give one to a crystal that really has none."], "caution": "Some of these results are doubtful; see the notes after them.", "values": {"formation_energy_eV_per_atom": -2.231, "energy_above_hull_meV_per_atom": 5, "band_gap_eV": 0.34, "gap_is_direct": false, "least_direct_gap_eV": 0.46, "density_g_per_cm3": 8.11, "volume_Å3_per_atom": 10.61, "magnetic_order": "ferromagnetic", "kind_of_order_is_decided_in_this_method": true, "net_moment_μB_per_formula_unit": 6.0, "dimensions_of_bonding": 3, "is_polar": false, "nearest_neighbours_Å": {"Co–O": 1.93, "Eu–O": 2.31}, "neighbours": {"Eu": "10 O at 2.31 to 3.00 Å [2 more O at 3.23 Å]", "Co": "6 O at 1.93 Å [CoO₆ octahedron]", "O1": "2 Co at 1.93 Å (158° apart) and 4 Eu (2 at 2.31 to 2.42 and 2 at 2.95 to 3.00 Å)", "O2": "2 Co at 1.93 Å (153° apart) and 3 Eu (1 at 2.31, 1 at 2.56 and 1 at 2.64 Å)"}, "shortest_distances_of_other_pairs_Å": {"Eu–Co": 3.09, "Eu–Eu": 3.72, "Co–Co": 3.75}, "lowest_mixture_of_other_formulas": [{"formula": "Co3O4", "space_group": "Fd-3m", "share_of_atoms": 0.467, "formation_energy_eV_per_atom": -1.309, "structure_is_from": "the Materials Project"}, {"formula": "Eu2O3", "space_group": "Ia-3", "share_of_atoms": 0.333, "formation_energy_eV_per_atom": -3.226}, {"formula": "EuO2", "space_group": "C2/m", "share_of_atoms": 0.2, "formation_energy_eV_per_atom": -2.752, "structure_is_by_analogy": true}], "energy_above_that_mixture_meV_per_atom": 5}, "structure": {"cell": {"a": 5.31, "b": 7.557, "c": 5.286}, "sites": [["Eu", "4c", 0.0386, 0.25, 0.4958], ["Co", "4a", 0, 0, 0], ["O", "4c", -0.012, 0.25, 0.93], ["O", "8d", 0.2012, 0.5354, 0.7007]], "relaxed_in": "r²SCAN+U (U = 2.3 eV on Co)", "before_relaxation": {"source": "a calculated one from the Open Quantum Materials Database", "space_group": "Pnma", "cell": {"a": 5.252, "b": 7.561, "c": 5.274}, "sites": [["Eu", "4c", 0.0171, 0.25, 0.4983], ["Co", "4a", 0, 0, 0], ["O", "4c", 0.0017, 0.25, 0.9524], ["O", "8d", 0.2325, 0.5217, 0.7202]]}}, "notes_on_the_results": {"notes": ["DFT reaches this structure both by itself and after a learned potential has taken the relaxation's first steps. No distortion of lower symmetry was looked for, except any that an order of spins or orbitals brings, so the crystal may be unstable against one.", "Through its 10 O, Eu shares faces with 2 Eu and 4 Co, edges with 4 Eu and 4 Co, and corners with 8 Eu. Through its 6 O, Co shares faces with 4 Eu, edges with 4 Eu, and corners with 6 Co (Co–O–Co 153 to 158°).", "Another structure of this formula, one built by analogy in space group C2/m, lies 100 meV per atom above the crystal.", "Its Eu has a moment of about 6 μB, which marks it as trivalent, or nearly so. The real trivalent ion has no moment in its ground state, since its orbital moment, which is left out here, cancels its spin. r²SCAN+U also puts its one empty majority-spin 4f level at or just above the Fermi level, which closes any real gap or makes it far too narrow.", "Occupations of the d shells' natural orbitals, out of 1 for each spin, with U = 2.3 eV on Co: Co, majority 0.99 × 2, 0.98, 0.33, 0.32 and minority 1.00, 0.99 × 2, 0.31, 0.29.", "The band gap is indirect, from Γ to the zone-boundary point k = (0.5, 0, 0.5). Both edges of the gap belong to the majority spin. The least direct gap within one spin lies at a point near k = (0.32, 0, 0.39). Here k is in the reciprocal axes of the conventional cell."]}, "run_times": {"relaxation_and_ground_state": ["r²SCAN+U single point, 24 runs (20 atoms, spin-polarised): from 19 s (36 k-points) to 3.3 min (96 k-points, light settings) on 4 vCPUs, summing to 22 min.", "r²SCAN+U single point, 23 runs (spin-polarised): from 12 s (20 atoms, 120 k-points, light settings) to 9.3 min (40 atoms, 100 k-points) on 16 vCPUs, summing to 53 min.", "r²SCAN+U search for the lowest filling of the orbitals, 3 runs (20 atoms, 18 k-points, spin-polarised, light settings): 6.4 to 28 min each on 4 vCPUs, summing to 46 min.", "r²SCAN+U relaxation, 5 runs (spin-polarised): from 17 s (20 atoms, 72 k-points, 6 steps) to 3.6 min (20 atoms, 96 k-points, 9 steps) on 16 vCPUs, summing to 9.5 min.", "r²SCAN+U relaxation, 3 runs (spin-polarised): from 22 min (40 atoms, 50 k-points, 4 steps) to 85 min (40 atoms, 100 k-points, 9 steps) on 32 vCPUs (Intel Xeon), summing to 2.4 h.", "r²SCAN+U relaxation (20 atoms, 96 k-points, spin-polarised, 8 steps): 20 min on 16 vCPUs (AMD EPYC).", "r²SCAN+U single point, 2 runs (40 atoms, 100 k-points, spin-polarised): 27 to 80 min each on 32 vCPUs (Intel Xeon).", "r²SCAN+U single point, 2 runs (20 atoms, 200 k-points, spin-polarised): 8.1 to 12 min each on 16 vCPUs (AMD EPYC).", "r²SCAN+U single point with band energies, 3 runs (20 atoms, 200 k-points, spin-polarised): from 21 s (bands at 127 k-points) to 29 s (bands at 17 k-points) on 16 vCPUs, summing to 72 s.", "Together these used 167 vCPU-hours."]}}